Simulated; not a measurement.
{"formula": "Li3TlTiS4", "space_group": "P-43m", "property": "point defect", "of": {"defect": "Pb on Tl's site"}, "method": {"name": "r²SCAN+rVV10 supercell at one k-point, searched from several starting structures in PBEsol, corrected for its size, and set against HSE06's band edges", "program": "VASP 6.6.1, with our DFT code for the band edges and the permittivity, and pydefect 0.10.1 for the correction"}, "notes": ["Charges from +1 to −1 were calculated, in a supercell of 54 atoms whose images lie 10.5 Å apart. There, at one mean-value k-point, away from Γ, VASP relaxed ten defect structures with PBEsol, and then, with r²SCAN+rVV10, the best at each charge that the defect held. A relaxation stops, often at its first step in the second functional, once it is predicted to gain under 4 meV more in the first or 8 meV in the second, and that gain is counted. One that runs out of steps may have up to 50 meV left. The size correction (after Kumagai and Oba) uses a static permittivity of 7.6.", "Only the nearest neighbours are listed, so longer bonds may be left out. In such a compound of Tl, HSE06's gap may be too wide as well as too narrow, and the levels' depths err with it. The edges' error also passes into the formation energies of charged states, and of those with a shallow or localised carrier.", "The remaining notes are on the crystal's structure and ground state.", "The gap in r²SCAN+rVV10 is typically 20 to 30% too narrow, by our tests."], "caution": "Some of these results are doubtful; see the notes after them.", "values": {"host_band_gap_eV": 3.6, "stable_charges": [1, 0], "further_charges_may_be_stable": true, "transition_levels": [{"charges": "+1/0", "above_valence_band_eV": 2.66, "below_conduction_band_eV": 0.94, "kind": "electron localised at the defect"}], "formation_energy_with_fermi_level_at_valence_band_top_eV": {"+1": -1.41, "0": 1.25, "-1": 5.32}, "formation_energy_with_fermi_level_in_mid_gap_eV": 0.39, "growth_for_these_energies": {"favours_the_defect": "most", "chemical_potentials_from_elements_at_0_K_eV": {"Pb": -0.29, "Tl": -0.13}, "in_equilibrium_with": ["the phases into which the crystal would decompose, in its place", "solid Li₂S from the Materials Project", "solid Li₂TiS₃ from Alexandria", "solid Tl₄TiS₄ from the Materials Project", "solid PbS from the Materials Project", "solid LiTiS₂ from the Materials Project"]}, "unpaired_electrons": {"+1": 0, "0": 1}, "capture_of_a_carrier": {"charge_before": 0, "captures": "hole", "zero_phonon_line_eV": 2.66, "relaxation_energy_eV": 0.71, "mean_phonon_energy_meV": 23, "huang_rhys_factor": null, "classical_barrier_to_nonradiative_capture_eV": 1.36, "emission_peak_if_radiative_eV": 1.96, "emission_width_at_300_K_eV": 0.46}}, "structure": {"cell": {"a": 6.075}, "sites": [["Li", "3c", 0, 0.5, 0.5], ["Tl", "1a", 0, 0, 0], ["Ti", "1b", 0.5, 0.5, 0.5], ["S", "4e", 0.2869, 0.2869, 0.2869]], "relaxed_in": "r²SCAN+rVV10", "starting_structure": "a calculated one, made by putting other elements into a structure from the Materials Project or the Crystallography Open Database and relaxing it with the learned potential PET-OMat"}, "ground_state": {"method": "r²SCAN+rVV10", "program": "our DFT code", "energy_above_hull_meV_per_atom": 75, "magnetic_order": "none"}, "notes_on_the_results": {"notes": ["Aligned by the mean electrostatic potential, HSE06's valence-band top lies 0.31 eV below r²SCAN+rVV10's, and its conduction-band bottom 0.39 eV above r²SCAN+rVV10's, whose gap is 2.91 eV with the supercell's settings. These values leave out spin–orbit coupling, which narrows the ground state's gap by 0.07 eV. Unless it is said below, a deep level stays put while those edges move, so its depth changes by that edge's shift.", "At the level (+1/0) the electron is localised on a single Pb (one with 4 S neighbours). Its energy is taken from the orbital that it fills, in the distorted cell with that orbital empty, since r²SCAN would spread it out, and moves with the conduction-band bottom from r²SCAN to HSE06. It isn't known whether the defect can turn negative, since no starting structure put a second electron into the first one's distortion.", "At a charge of +1, it has 4 S at 2.84 Å, where Tl had 4 S at 3.02 Å. At a charge of 0 the defect has the localised electron. 54% of its orbital is on one Pb, with 22% in all on three Ti, up to 5.0 Å away. The Pb's 4 bonds to S, of 2.84 Å, change by between −0.02 and +0.84 Å. The Pb moves 0.76 Å relative to those neighbours.", "At a charge of −1 it or the atoms near it can rearrange, but the best such structure that was found misses being stable by 0.46 eV where it comes nearest: it has 3 S at 2.80 Å, where Tl had 4 S at 3.02 Å (of which 1 S is now 3.77 Å away), and lies 0.8 Å off the site.", "These energies put the crystal 75 meV per atom above its competing phases of other formulas, so it is taken as level with them, which narrows the chemical potentials' range or fixes them.", "At a charge of 0 the defect can capture a hole from the valence-band top, which frees 2.66 eV. The atoms then move, by 10.1 amu^½ Å in mass-weighted distance, and give 0.71 eV to phonons, so the emission peaks at 1.96 eV. Of that relaxation, 0.17 eV is the correction for the cell's size, mostly for the ions' polarisation beyond it. The motion and its forces are only those within the cell. By the forces that set off that motion, the phonons' mean energy is 23 meV, and so the Huang–Rhys factor is 30. That makes the band 0.30 eV wide at half its height in the cold, and 0.46 eV at 300 K. The two states' parabolas cross 1.4 eV up, which is the classical barrier to capture without light. Any error in HSE06's gap passes into these energies. Stiff modes rule the phonons' mean energy, and far softer ones the atoms' motion, so that Huang–Rhys factor can't be trusted. The hole is taken from its band's edge, though by this method it first traps itself in this crystal, by 0.55 eV, which would lower the zero-phonon line by as much. In our tests in GaN, this method's emission peaks were 0.15 to 0.9 eV too low.", "Spin–orbit coupling is left out, and could move a level in the 6p shell of Pb by half an eV or more, though hardly one in its 6s shell. At a charge of −1 the extra electrons spread widely from each of the search's usual starting structures that settled in PBEsol, whose conduction band lies too low. So three distorted starting structures were relaxed again at a k-point where that band lies 0.16 eV higher. None gave a settled structure with those electrons localised in the gap. A DX centre isn't ruled out.", "With the Fermi level less than 1.41 eV above the valence-band top its energy is below zero, so it would form until it had pushed the Fermi level back. No growth is in equilibrium with so unstable a crystal. Its own atoms' chemical potentials are on average 0.08 eV higher than those that are used, and one element's may be many times that, which would shift the formation energies, but not the levels."], "on_the_method": {"known_error": "Twenty donors' levels were 0.15 eV from measured ones on average, but the seven deeper than 0.1 eV were 0.4 off and the worst 1.4; formation energies were 0.5 eV off for Schottky and Frenkel pairs, nearly all in halides, and a like calculation of neutral oxygen vacancies was 0.8 eV off."}}, "run_times": {"this_property": ["Our DFT code, r²SCAN single point, 2 runs (9 atoms): 7 s (256 k-points) and 8 s (54 k-points) on 4 vCPUs (AMD EPYC).", "Our DFT code, r²SCAN single point with band energies, 3 runs (9 atoms): from 8 s (54 k-points, bands at 19 k-points) to 8 s (5×5×5 k-mesh, bands at 4 k-points) on 4 vCPUs, summing to 24 s.", "Our DFT code, HSE06 single point with band energies, 2 runs (9 atoms, 54 k-points): 23 s (bands at 2 k-points) and 30 s (bands at 1 k-point) on 16 vCPUs (Intel Xeon).", "Our DFT code, r²SCAN DFPT Γ-point phonons, permittivity and Born charges with their ground state (9 atoms, 5×5×5 k-mesh, further k-points of its own for the field's response): 20 s on 16 vCPUs (Intel Xeon).", "pydefect, finite-size charge corrections, 15 runs: 2 to 3 s each on 4 vCPUs (AMD EPYC), summing to 35 s.", "Its runs, timed or not, include those on the perfect crystal, and any on an element, but not those behind its hull of competing phases."]}}